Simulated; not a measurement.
{"formula": "Rh2HfGa", "space_group": "I4/mmm", "property": "plasma frequency and Fermi velocity", "method": {"name": "r²SCAN", "program": "The DFT code and BoltzTraP2 26.3.1", "known_error": "In our tests on 28 metals, its plasma frequencies missed the measured ones by 13% in the median and were mostly too high, most of all in the magnets Fe and FeSn, at 1.7 and 2.6 times the measured."}, "notes": ["BoltzTraP2 interpolated the bands from 725 irreducible k-points. The sums over the Fermi surface are at 300 K, without spin–orbit coupling. The plasma frequency is Drude's, unscreened. All electrons are taken to have one mean free path λ, which isn't calculated. Correlations that make electrons heavier are left out."], "caution": "Some of these results are doubtful; see the notes after them.", "values": {"plasma_frequency_eV": 4.97, "rms_fermi_velocity_1e5_m_per_s": 7.77, "resistivity_times_mean_free_path_1e-16_ohm_m2": 15.6, "lowest_plasma_frequency_eV": 1.94, "highest_plasma_frequency_eV": 8.15, "resistivity_times_mean_free_path_along_best_axis_1e-16_ohm_m2": 5.89, "resistivity_times_mean_free_path_along_worst_axis_1e-16_ohm_m2": 89.5}, "structure": {"cell": {"a": 4.208, "c": 6.905}, "sites": [["Rh", "4d", 0, 0.5, 0.25], ["Hf", "2a", 0, 0, 0], ["Ga", "2b", 0, 0, 0.5]], "relaxed_in": "r²SCAN", "starting_structure": "a calculated one from the Open Quantum Materials Database"}, "ground_state": {"method": "r²SCAN", "program": "dft", "energy_above_hull_meV_per_atom": 0, "magnetic_order": "none"}, "notes_on_the_results": {"notes": ["The plasma frequency is 1.94 eV in the ab plane and 8.15 along c, with a root mean square of 4.97. On their own k-mesh, these sums have 0.24 states per eV and atom at the Fermi level.", "The resistivity times λ is 89.5 × 10⁻¹⁶ Ω m² in the ab plane and 5.89 along c, with a harmonic mean of 15.6.", "Its free electrons move almost only along one direction. Such a metal often opens a gap by a Peierls distortion, which needs a larger cell or less symmetry than the relaxation allows.", "The remaining notes are on the crystal's structure and ground state.", "Learned potentials relaxed some other structures of this formula and put them higher, and DFT didn't calculate them, so one may still be lower."]}, "run_times": {"this_property": ["r²SCAN single point with band energies, 5 runs (4 atoms, 800 k-points): from 10 s (bands at 114 k-points) to 26 s (bands at 725 k-points) on 4 vCPUs (AMD EPYC), summing to 83 s.", "BoltzTraP2, band interpolation and Boltzmann transport, 3 runs (4 atoms, 4 bands): from 9 s (114 irreducible k-points) to 10 s (301 irreducible k-points) on 4 vCPUs (AMD EPYC), summing to 28 s.", "Together these used 7.4 vCPU-minutes."]}}